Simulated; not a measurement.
{"formula": "NiPd2Sb2", "space_group": "Ibam", "property": "electric field gradients and quadrupole couplings", "method": {"name": "r²SCAN", "program": "our DFT code", "known_error": "In our tests on 74 crystals, 83 quadrupole couplings of various elements lay typically 10% from the measured ones, and within 25% four times in five, though small ones can be far off."}, "notes": ["The gradients are for atoms at rest. Vzz is the tensor's principal value of largest size. A coupling is the size of eQVzz/h, for the isotope's tabulated quadrupole moment Q (Stone, IAEA, INDC(NDS)-0833, 2021).", "Spin–orbit coupling is left out, which can move the gradients at and beside Sb. In our tests it moved some heavy elements' by next to nothing, and Bi's in Bi₂Se₃ by over half.", "The gradient at Pd is what is left of large parts that cancel. In our repeats of gradients over 0.3 × 10²¹ V/m² that passed our other checks, our DFT code's and VASP's sizes differed by over a quarter at 3 of 36 sites of Pd and 12 of 55 of Pt.", "The gradient at Ni is less sure than the known error says. In our repeats of gradients over 0.3 × 10²¹ V/m² that passed our other checks, our DFT code's and VASP's sizes differed by over a quarter at 17 of 48 sites of Ni and 12 of 44 of Ir, against 4% of all others."], "caution": "Some of these results are doubtful; see the notes after them.", "values": {"sites": {"Ni": {"Vzz_1e21_V_per_m2": -3.12, "asymmetry": 0.66, "isotope": "61Ni", "quadrupole_coupling_size_MHz": 12.2, "highest_NQR_line_MHz": 6.55}, "Pd": {"Vzz_1e21_V_per_m2": 4.17, "asymmetry": 0.54, "isotope": "105Pd", "quadrupole_coupling_size_MHz": 66.6, "highest_NQR_line_MHz": 19.0}, "Sb": {"Vzz_1e21_V_per_m2": -6.92, "asymmetry": 0.64, "Vzz_axis": "at 33° to its shortest bond (to Ni)", "isotope": "121Sb", "quadrupole_coupling_size_MHz": 90.9, "highest_NQR_line_MHz": 25.5}}}, "structure": {"cell": {"a": 6.345, "b": 11.024, "c": 5.1}, "sites": [["Ni", "4a", 0, 0, 0.25], ["Pd", "8j", 0.139, 0.3965, 0], ["Sb", "8j", 0.2245, 0.1484, 0]], "relaxed_in": "r²SCAN", "starting_structure": "a calculated one from the Alexandria database"}, "ground_state": {"method": "r²SCAN", "program": "our DFT code", "energy_above_hull_meV_per_atom": 1, "magnetic_order": "none"}, "notes_on_the_results": {"notes": ["By Löwdin's projections, Sb's p orbital along the axis of Vzz holds 1.15 electrons, and the two across it 1.10 each on average. These counts move charge from anions to cations, so they compare only between sites with like neighbours, and to about 0.03 electron. In our tests an imbalance of under 0.2 electron followed the gradient poorly.", "At Ni and Pd, a coarser mesh of k-points may change the gradient by up to a quarter, or by 0.04 × 10²¹ V/m² where it is small."]}, "run_times": {"this_property": ["Our DFT code, r²SCAN single point with electric field gradients, 2 runs (10 atoms): 18 s (1,080 k-points) and 28 s (2,400 k-points) on 16 vCPUs (AMD EPYC).", "Our DFT code, r²SCAN single point (10 atoms, 576 k-points): 59 s on 4 vCPUs (AMD EPYC).", "Together these used 16 vCPU-minutes."]}}